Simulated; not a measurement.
{"formula": "Li8NbO6", "space_group": "P-1", "property": "relaxed structure and formation energy", "method": {"name": "r²SCAN", "program": "dft", "known_error": "On oxides and halides in our tests, it missed measured formation enthalpies by 0.07 eV per atom and volumes by 1% on average. Its competing phases and elements may have used any of our builds. Put on one zero, their energies agreed within 0.13 meV per atom in nine of ten, but about one magnetic run in fifty ended in another state."}, "notes": ["The hull is built from a list of measured and predicted phases of these elements, in the same method. Most of those were relaxed by a learned potential and then loosely by DFT, which in a few left the potential's cell as it was.", "In our tests the cohesive energies of 22 transition metals missed by 0.4 eV per atom on average, and a compound carries its elements' errors in proportion.", "A label such as Li1 counts that element's sites, in the structure's order.", "The formation energy is relative to bcc Li, bcc Nb and O₂ molecules.", "Our list of phases has no other structure of this formula, so none was compared.", "Its gap is called direct or indirect in the zone of the magnetic cell, which is twice as large as the crystal's primitive cell and folds its bands.", "r²SCAN can choose the wrong magnetic order, or give one to a crystal that really has none."], "caution": "Some of these results are doubtful; see the notes after them.", "structure": {"cell": {"a": 5.332, "b": 5.453, "c": 5.923, "alpha": 91.19, "beta": 115.77, "gamma": 118.99}, "sites": [["Li", "2i", 0.1283, 0.2356, 0.637], ["Li", "2i", 0.263, 0.496, 0.3671], ["Li", "2i", 0.2999, 0.6317, 0.9748], ["Li", "2i", 0.4117, 0.8973, 0.6461], ["Nb", "1a", 0, 0, 0], ["O", "2i", 0.1298, 0.9057, 0.754], ["O", "2i", 0.1564, 0.7628, 0.2437], ["O", "2i", 0.4812, 0.3912, 0.2403]], "relaxed_in": "r²SCAN", "before_relaxation": {"source": "a calculated one from the Materials Project", "space_group": "P-1", "cell": {"a": 5.431, "b": 5.539, "c": 6.026, "alpha": 91.03, "beta": 115.89, "gamma": 119.19}, "sites": [["Li", "2i", 0.1307, 0.2359, 0.6381], ["Li", "2i", 0.2639, 0.4968, 0.3651], ["Li", "2i", 0.2981, 0.6366, 0.967], ["Li", "2i", 0.412, 0.8989, 0.6448], ["Nb", "1a", 0, 0, 0], ["O", "2i", 0.1319, 0.9056, 0.7558], ["O", "2i", 0.1541, 0.7628, 0.2438], ["O", "2i", 0.4812, 0.3891, 0.2418]]}}, "values": {"formation_energy_eV_per_atom": -2.185, "energy_above_hull_meV_per_atom": 57, "cohesive_energy_eV_per_atom": 4.59, "band_gap_eV": 0.7, "gap_is_direct": false, "least_direct_gap_eV": 0.78, "density_g_per_cm3": 3.13, "volume_Å3_per_atom": 8.64, "magnetic_order": "antiferromagnetic", "kind_of_order_is_decided_in_this_method": true, "net_moment_μB_per_formula_unit": 0.0, "dimensions_of_bonding": 3, "is_polar": false, "nearest_neighbours_Å": {"Li–O": 1.86, "Nb–O": 2.01}, "neighbours": {"Li1, Li2 and Li4": "4 O at 1.86 to 2.05 Å [LiO₄ tetrahedron, angles 95 to 123°]", "Li3": "6 O at 2.07 to 2.52 Å and 6 Li at 2.41 to 2.63 Å [LiO₆ octahedron, uneven bonds, angles 80 to 98°]", "Nb": "6 O (2 at 2.01 and 4 at 2.13 Å) [NbO₆ octahedron]", "O1": "6 Li (4 at 1.89 to 1.99 and 2 at 2.26 to 2.52 Å) and 1 Nb at 2.01 Å", "O2 and O3": "6 Li at 1.86 to 2.28 Å and 1 Nb at 2.13 Å"}, "shortest_distances_of_other_pairs_Å": {"Li–Li": 2.27, "Li–Nb": 2.66}, "lowest_mixture_of_other_formulas": [{"formula": "Li2O", "space_group": "Fm-3m", "share_of_atoms": 0.55, "formation_energy_eV_per_atom": -1.982, "structure_is_from": "the Materials Project"}, {"formula": "Li8Nb2O9", "space_group": "P-1", "share_of_atoms": 0.317, "formation_energy_eV_per_atom": -2.539, "structure_is_from": "the Materials Project"}, {"formula": "LiNbO2", "space_group": "P6_3/mmc", "share_of_atoms": 0.133, "formation_energy_eV_per_atom": -2.607, "structure_is_from": "the Materials Project"}], "energy_above_that_mixture_meV_per_atom": 57}, "notes_on_the_results": {"notes": ["DFT reaches this structure both by itself and after a learned potential has taken the relaxation's first steps. No distortion of lower symmetry was looked for, except any that an order of spins or orbitals brings, so the crystal may be unstable against one.", "Through their 4 O, Li1, Li2 and Li4 each share edges with 5 Li and 1 Nb, and corners with 10 Li (Li–O–Li 98 to 163°) and 2 Nb. Through its 6 O, Li3 shares edges with 9 Li and 3 Nb, and corners with 12 Li (Li–O–Li 118 to 163°). Through its 6 O, Nb shares edges with 12 Li, and corners with 12 Li.", "Without a U, the gap in r²SCAN of a compound with moments on an open d shell can be several times too narrow."]}, "run_times": {"relaxation_and_ground_state": ["The learned potential PET-MAD, first guess at the structure, which DFT may not use (15 atoms): 17 s on 4 vCPUs (AMD EPYC).", "r²SCAN single point, 18 runs: from 4 s (15 atoms, 168 k-points, light settings) to 21 s (30 atoms, 162 k-points, spin-polarised) on 16 vCPUs, summing to 2.6 min.", "r²SCAN relaxation, 4 runs (15 atoms, spin-polarised): from 10 s (80 k-points, 6 steps) to 16 s (168 k-points, 9 steps) on 16 vCPUs, summing to 54 s.", "r²SCAN single point with band energies, 2 runs (30 atoms, 162 k-points, spin-polarised): 23 s (bands at 51 k-points) and 36 s (bands at 275 k-points) on 16 vCPUs (AMD EPYC).", "Together these used 72 vCPU-minutes."]}}